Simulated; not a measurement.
{"material": "TiAl(101) on B-ended ZrB₂(0001) (aluminium diboride structure)", "family": "metal films on ceramics with which they would react", "design": {"metal": "TiAl(101)", "substrate": "ZrB2(0001):B"}, "interface": "TiAl(101) on B-ended ZrB₂(0001) (aluminium diboride structure)", "metal_structure": "L1₀", "model": "A clean film on a clean face, at 0 K. It is strained to a common cell with at least six of its atoms to a layer, and never to a smaller one or a multiple of that, even where the two lattices match, so it usually meets the face at many different sites. The work of adhesion is the work to part them, or twice the metal's surface energy if that is less. The contact angle follows from it by the Young–Dupré equation.", "method": "r²SCAN+rVV10 with PAW at 450 eV, in the DFT code. The learned potential PET-MAD searched for the face's reconstruction and the film's placing, and DFT relaxed the lowest that it found, with the ceramic's lower half held and the film's outer layers rigid. There is no dipole correction. Each material's crystal and surface energy, and an insulator's band edges, were calculated once beforehand, and aren't among this design's timed runs.", "check_against_measurements": {"summary": "This method failed its check. On 45 pairs that would react, changes in the work of adhesion were 1.3 J/m² from those of liquid drops, mostly read at second hand, where 0.45 was allowed and predicting none gives 0.94. Under half of the large changes had the right sign. The drops' works were divided by 0.78, for temperature. A real drop lies on the products of its reaction, while this film lies on the unreacted crystal. The angle was not scored, and the height and any barrier are unchecked.", "properties": {}}, "warnings": ["The film is perfectly ordered, and none of its elements is let gather at a face. Its contact angle is only formal."], "work_of_adhesion_J_per_m2": 4.09, "work_to_part_J_per_m2": 5.65, "work_to_part_before_sides_relax_J_per_m2": 6.57, "work_to_part_by_PET_MAD_J_per_m2": 4.82, "given_back_as_sides_relax_J_per_m2": {"film": 0.72, "ceramic": 0.2}, "contact_angle_degrees": 0, "metal_surface_energy_J_per_m2": 2.05, "ceramic_surface_energy_mean_of_both_faces_J_per_m2": 4.35, "first_layer_above_highest_ceramic_atom_angstrom": 1.78, "first_layer_to_nearest_ceramic_atom": {"Al–B": {"least_angstrom": 2.15, "mean_angstrom": 2.22, "film_atoms": 5, "film_atoms_near_the_least": 5, "near_means_within_angstrom": 0.35}, "Al–Zr": {"least_angstrom": 3.73, "mean_angstrom": 4.03, "film_atoms": 5, "film_atoms_near_the_least": 2, "near_means_within_angstrom": 0.35}, "Ti–B": {"least_angstrom": 2.27, "mean_angstrom": 2.31, "film_atoms": 5, "film_atoms_near_the_least": 5, "near_means_within_angstrom": 0.35}, "Ti–Zr": {"least_angstrom": 3.3, "mean_angstrom": 3.49, "film_atoms": 5, "film_atoms_near_the_least": 4, "near_means_within_angstrom": 0.35}}, "in_the_top_angstrom_of_a_cell_of_the_bare_face": "2 B", "area_angstrom2": 69.4, "film_principal_strains": [0.0646, -0.0587], "angle_as_laid_between_film_shortest_in_plane_bond_and_face_shortest_repeat_degrees": 23.4, "k_mesh": [5, 2, 1], "crystals": ["TiAl is indexed in P4/mmm, with a = 2.806 Å, c = 4.057 Å, as DFT relaxed it. It started from the Materials Project's entry mp-1953, which PET-MAD relaxed first."], "structure_relaxed_by_PET_MAD": {"cell_angstrom": [[4.746, 2.74, 0.0], [-6.328, 10.96, 0.0], [0.0, 0.0, 28.58]], "elements": ["B", "B", "B", "B", "B", "B", "B", "B", "B", "B", "B", "B", "B", "B", "B", "B", "Zr", "Zr", "Zr", "Zr", "Zr", "Zr", "Zr", "Zr", "B", "B", "B", "B", "B", "B", "B", "B", "B", "B", "B", "B", "B", "B", "B", "B", "Zr", "Zr", "Zr", "Zr", "Zr", "Zr", "Zr", "Zr", "B", "B", "B", "B", "B", "B", "B", "B", "B", "B", "B", "B", "B", "B", "B", "B", "Zr", "Zr", "Zr", "Zr", "Zr", "Zr", "Zr", "Zr", "Ti", "Ti", "Ti", "Ti", "Ti", "Al", "Al", "Al", "Al", "Al", "Ti", "Ti", "Ti", "Ti", "Ti", "Al", "Al", "Al", "Al", "Al", "Ti", "Ti", "Ti", "Ti", "Ti", "Al", "Al", "Al", "Al", "Al", "Ti", "Ti", "Ti", "Ti", "Ti", "Al", "Al", "Al", "Al", "Al"], "positions_angstrom": [[-0.008, 9.125, 14.327], [-3.215, 9.11, 14.303], [1.57, 6.394, 14.318], [-1.58, 6.395, 14.322], [3.211, 3.649, 14.304], [0.018, 3.65, 14.31], [-1.596, 11.877, 14.214], [-4.689, 11.896, 14.318], [-3.174, 7.317, 14.308], [-1.638, 10.059, 14.364], [-1.585, 4.55, 14.348], [0.033, 7.288, 14.278], [0.056, 1.858, 14.292], [1.597, 4.578, 14.306], [-4.79, 10.029, 14.312], [-3.135, 12.798, 14.206], [-4.765, 8.216, 12.531], [-3.17, 10.946, 12.49], [-3.161, 5.477, 12.529], [-1.593, 8.215, 12.51], [-1.569, 2.754, 12.502], [0.002, 5.485, 12.524], [-6.316, 10.976, 12.486], [1.603, 2.748, 12.524], [-0.0, 9.131, 10.739], [-3.168, 9.126, 10.735], [1.583, 6.396, 10.739], [-1.582, 6.394, 10.74], [3.167, 3.659, 10.736], [0.006, 3.659, 10.736], [-1.582, 11.873, 10.731], [1.587, 0.92, 10.733], [-3.168, 7.303, 10.739], [-1.582, 10.042, 10.739], [-1.58, 4.57, 10.739], [0.0, 7.306, 10.739], [0.006, 1.835, 10.733], [1.585, 4.57, 10.737], [-4.747, 10.041, 10.734], [3.167, 1.828, 10.731], [-4.746, 8.22, 8.962], [-3.164, 10.96, 8.962], [-3.164, 5.48, 8.962], [-1.582, 8.22, 8.962], [-1.582, 2.74, 8.962], [0.0, 5.48, 8.962], [0.0, 0.0, 8.962], [1.582, 2.74, 8.962], [0.0, 9.134, 7.189], [-3.164, 9.134, 7.189], [1.582, 6.394, 7.189], [-1.582, 6.394, 7.189], [3.164, 3.654, 7.189], [0.0, 3.654, 7.189], [-1.582, 11.874, 7.189], [1.582, 0.914, 7.189], [-3.165, 7.307, 7.189], [-1.583, 10.047, 7.189], [-1.583, 4.566, 7.189], [-0.001, 7.307, 7.189], [-0.001, 1.826, 7.189], [1.581, 4.566, 7.189], [-4.747, 10.047, 7.189], [3.163, 1.826, 7.189], [-0.0, 10.96, 5.5], [-3.164, 10.96, 5.5], [1.582, 8.22, 5.5], [-1.582, 8.22, 5.5], [3.164, 5.48, 5.5], [-0.0, 5.48, 5.5], [4.746, 2.74, 5.5], [1.582, 2.74, 5.5], [4.676, 8.062, 15.889], [6.406, 5.586, 15.875], [1.635, 8.382, 15.855], [-0.026, 10.868, 15.909], [2.377, 15.07, 16.318], [4.096, 4.126, 16.316], [-0.034, 13.747, 16.373], [2.472, 6.038, 16.336], [3.829, 10.518, 16.144], [2.175, 12.376, 16.402], [2.39, 4.499, 18.474], [-1.679, 13.882, 18.575], [5.07, 9.103, 18.434], [2.677, 10.58, 18.464], [0.554, 12.294, 18.52], [4.738, 5.983, 18.296], [0.659, 15.306, 18.488], [2.671, 7.709, 18.451], [0.326, 9.235, 18.341], [2.96, 13.66, 18.551], [3.168, 6.086, 20.772], [-0.946, 15.402, 20.772], [0.953, 7.73, 20.772], [3.484, 12.114, 20.772], [1.269, 13.758, 20.772], [5.54, 7.456, 20.772], [1.427, 16.772, 20.772], [3.326, 9.1, 20.772], [1.111, 10.744, 20.772], [-1.104, 12.388, 20.772], [3.987, 7.504, 23.08], [6.201, 5.86, 23.08], [1.772, 9.148, 23.08], [-0.443, 10.793, 23.08], [2.088, 15.177, 23.08], [3.828, 4.49, 23.08], [-0.285, 13.807, 23.08], [1.614, 6.134, 23.08], [4.145, 10.518, 23.08], [1.93, 12.163, 23.08]]}, "structure_relaxed_by_DFT": {"cell_angstrom": [[4.746, 2.74, 0.0], [-6.328, 10.96, 0.0], [0.0, 0.0, 28.58]], "elements": ["B", "B", "B", "B", "B", "B", "B", "B", "B", "B", "B", "B", "B", "B", "B", "B", "Zr", "Zr", "Zr", "Zr", "Zr", "Zr", "Zr", "Zr", "B", "B", "B", "B", "B", "B", "B", "B", "B", "B", "B", "B", "B", "B", "B", "B", "Zr", "Zr", "Zr", "Zr", "Zr", "Zr", "Zr", "Zr", "B", "B", "B", "B", "B", "B", "B", "B", "B", "B", "B", "B", "B", "B", "B", "B", "Zr", "Zr", "Zr", "Zr", "Zr", "Zr", "Zr", "Zr", "Ti", "Ti", "Ti", "Ti", "Ti", "Al", "Al", "Al", "Al", "Al", "Ti", "Ti", "Ti", "Ti", "Ti", "Al", "Al", "Al", "Al", "Al", "Ti", "Ti", "Ti", "Ti", "Ti", "Al", "Al", "Al", "Al", "Al", "Ti", "Ti", "Ti", "Ti", "Ti", "Al", "Al", "Al", "Al", "Al"], "positions_angstrom": [[-0.016, 9.115, 14.323], [-3.212, 9.122, 14.297], [1.571, 6.381, 14.318], [-1.582, 6.389, 14.327], [3.199, 3.653, 14.288], [0.024, 3.646, 14.285], [-1.586, 11.882, 14.2], [-4.695, 11.876, 14.28], [-3.181, 7.306, 14.295], [-1.622, 10.062, 14.344], [-1.583, 4.532, 14.345], [0.024, 7.282, 14.277], [0.051, 1.84, 14.283], [1.595, 4.577, 14.293], [-4.782, 10.044, 14.278], [-3.145, 12.792, 14.195], [-4.758, 8.21, 12.535], [-3.163, 10.942, 12.489], [-3.163, 5.47, 12.542], [-1.589, 8.209, 12.51], [-1.58, 2.75, 12.501], [-0.004, 5.481, 12.532], [-6.328, 10.976, 12.482], [1.593, 2.744, 12.53], [0.001, 9.126, 10.742], [-3.166, 9.124, 10.737], [1.579, 6.394, 10.744], [-1.582, 6.391, 10.743], [3.165, 3.657, 10.735], [0.002, 3.657, 10.738], [-1.581, 11.868, 10.733], [1.584, 0.918, 10.737], [-3.166, 7.301, 10.741], [-1.583, 10.04, 10.742], [-1.584, 4.569, 10.742], [-0.0, 7.305, 10.743], [0.001, 1.833, 10.734], [1.58, 4.57, 10.738], [-4.746, 10.039, 10.737], [3.164, 1.829, 10.731], [-4.746, 8.22, 8.962], [-3.164, 10.96, 8.962], [-3.164, 5.48, 8.962], [-1.582, 8.22, 8.962], [-1.582, 2.74, 8.962], [0.0, 5.48, 8.962], [0.0, 0.0, 8.962], [1.582, 2.74, 8.962], [0.0, 9.134, 7.189], [-3.164, 9.134, 7.189], [1.582, 6.394, 7.189], [-1.582, 6.394, 7.189], [3.164, 3.654, 7.189], [0.0, 3.654, 7.189], [-1.582, 11.874, 7.189], [1.582, 0.914, 7.189], [-3.165, 7.307, 7.189], [-1.583, 10.047, 7.189], [-1.583, 4.566, 7.189], [-0.001, 7.307, 7.189], [-0.001, 1.826, 7.189], [1.581, 4.566, 7.189], [-4.747, 10.047, 7.189], [3.163, 1.826, 7.189], [-0.0, 10.96, 5.5], [-3.164, 10.96, 5.5], [1.582, 8.22, 5.5], [-1.582, 8.22, 5.5], [3.164, 5.48, 5.5], [-0.0, 5.48, 5.5], [4.746, 2.74, 5.5], [1.582, 2.74, 5.5], [4.68, 8.045, 15.884], [6.389, 5.574, 15.842], [1.622, 8.36, 15.839], [0.019, 10.893, 15.88], [2.398, 15.074, 16.292], [4.075, 4.111, 16.304], [-0.022, 13.742, 16.346], [2.465, 6.04, 16.36], [3.81, 10.459, 16.15], [2.228, 12.376, 16.388], [2.404, 4.461, 18.471], [-1.652, 13.873, 18.561], [5.105, 9.103, 18.43], [2.701, 10.599, 18.46], [0.574, 12.3, 18.502], [4.741, 5.97, 18.28], [0.67, 15.312, 18.461], [2.686, 7.734, 18.419], [0.337, 9.259, 18.324], [2.966, 13.667, 18.542], [3.159, 6.104, 20.756], [-0.954, 15.42, 20.756], [0.944, 7.748, 20.756], [3.475, 12.132, 20.756], [1.261, 13.776, 20.756], [5.532, 7.474, 20.756], [1.419, 16.79, 20.756], [3.317, 9.118, 20.756], [1.102, 10.762, 20.756], [-1.112, 12.406, 20.756], [3.978, 7.523, 23.063], [6.193, 5.879, 23.063], [1.763, 9.167, 23.063], [-0.451, 10.811, 23.063], [2.08, 15.195, 23.063], [3.82, 4.508, 23.063], [-0.293, 13.825, 23.063], [1.605, 6.153, 23.063], [4.136, 10.537, 23.063], [1.922, 12.181, 23.063]]}, "work_of_adhesion_is_capped": "The calculated work to part is larger than the metal's own work of cohesion, so the work of adhesion is the latter. The work to part is the interface's, and a margin of under about 0.1 J/m² doesn't settle which would break first.", "notes_on_the_results": {"warnings": ["By PET-MAD's energies of known phases, these two would react, by 0.07 eV an atom. This is their contact before any new phase has grown."]}, "run_times": ["search of a film's placings with PET-MAD (112 atoms): 84 s on 16 vCPUs (AMD EPYC).", "r²SCAN+rVV10 relaxation of a slab, 5 runs (40 to 112 atoms): 41 to 276 s each on 16 vCPUs (Intel Xeon)."]}